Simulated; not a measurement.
{"series": "desorption of a radical, as the face changes (reaction: SiH₃* → SiH₃(g); crystal: diamond; cover of the other sites: H; other atom's group: H; at a surface C atom)", "what_changes": "the face", "about": "These values are gathered from the members' own records, and the series may have further members that aren't given here. A pair of members is compared in the methods that have both. The methods disagree on it if two put it in opposite orders, each by more than any stated margin, and it's otherwise too close to tell if one is within that margin. Signs are counted likewise. A percentage is null where the mean size is within the margin. Agreement between methods doesn't show that they're right.", "quantities": [{"quantity": "the desorption energy, in eV", "methods_and_checks": ["Plane-wave PAW DFT on slabs in the DFT code, with no zero-point terms. A learned potential proposed the structures, r²SCAN+rVV10 converged them, and any other method is a single point on those. Too few measurements were found to check this sort of step. Against the measured barrier to methyl's desorption from GaAs(001), whose face and coverage needn't be ours, r²SCAN+rVV10 was 0.37 eV too low (19% of its size). On the same structures the error was 0.26 eV (13%) in HSE06-D3(BJ), 0.36 eV (18%) in rev-vdW-DF2, 0.74 eV (38%) in RPBE. RPBE has no dispersion term, so can put a state that dispersion binds, as it does a large adsorbed molecule, far too high. The methods' agreement is therefore also counted without it."], "members": [{"member": "(001)-2×1", "r²SCAN+rVV10": 3.46, "HSE06-D3(BJ)": 3.7, "rev-vdW-DF2": 3.58, "RPBE": 2.79, "ωB97M-V": 3.94}, {"member": "(110)", "r²SCAN+rVV10": 2.64, "HSE06-D3(BJ)": 2.92, "rev-vdW-DF2": 2.78, "RPBE": 1.96, "ωB97M-V": 3.14}, {"member": "(111)", "r²SCAN+rVV10": 3.01, "HSE06-D3(BJ)": 3.29, "rev-vdW-DF2": 3.13, "RPBE": 2.32, "ωB97M-V": 3.53}], "agreement": {"margin": 0.03, "all methods but RPBE": {"on_each_member's_sign": {"agree": 3, "disagree": 0}, "on_each_pair's_order": {"agree": 3, "disagree": 0}}, "all methods": {"on_each_member's_sign": {"agree": 3, "disagree": 0}, "on_each_pair's_order": {"agree": 3, "disagree": 0}}, "HSE06-D3(BJ) against r²SCAN+rVV10": {"on_each_member's_sign": {"agree": 3, "disagree": 0}, "on_each_pair's_order": {"agree": 3, "disagree": 0}, "mean_difference": 0.267, "mean_absolute_difference_as_percent_of_the_mean_size": 8.8, "mean_absolute_difference_in_changes_between_members_as_percent_of_their_mean_size": 4.9}, "rev-vdW-DF2 against r²SCAN+rVV10": {"on_each_member's_sign": {"agree": 3, "disagree": 0}, "on_each_pair's_order": {"agree": 3, "disagree": 0}, "mean_difference": 0.127, "mean_absolute_difference_as_percent_of_the_mean_size": 4.2, "mean_absolute_difference_in_changes_between_members_as_percent_of_their_mean_size": 2.4}, "ωB97M-V against r²SCAN+rVV10": {"on_each_member's_sign": {"agree": 3, "disagree": 0}, "on_each_pair's_order": {"agree": 3, "disagree": 0}, "mean_difference": 0.5, "mean_absolute_difference_as_percent_of_the_mean_size": 16.5, "mean_absolute_difference_in_changes_between_members_as_percent_of_their_mean_size": 4.9}, "RPBE against r²SCAN+rVV10": {"on_each_member's_sign": {"agree": 3, "disagree": 0}, "on_each_pair's_order": {"agree": 3, "disagree": 0}, "mean_difference": -0.68, "mean_absolute_difference_as_percent_of_the_mean_size": 22.4, "mean_absolute_difference_in_changes_between_members_as_percent_of_their_mean_size": 2.4}}}]}